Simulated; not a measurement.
{"formula": "Cs2CeMg3Cl12", "space_group": "R-3m", "property": "spin–orbit splittings at the band edges", "method": {"name": "r²SCAN with spin–orbit coupling", "program": "dft", "known_error": "In our tests on 11 semiconductors with no atom heavier than tellurium, r²SCAN's split-off energies were typically 5% under the measured ones (in Carrier and Wei, arXiv:cond-mat/0403409), while its gaps are usually too narrow, and its spin splittings have had only one test against measurement (Sakano et al., arXiv:1205.3005)."}, "notes": ["The bands, and so the gap, were made self-consistent with spin–orbit coupling, with no atom moved.", "The crystal has an inversion, which with time reversal keeps every level twofold, so no band's spins are split.", "Coordinates of k are in the reciprocal axes of the conventional cell."], "caution": "The crystal's structure or ground state is in some doubt; see the notes after the results.", "values": {"r²SCAN_gap_without_the_coupling_eV": 0.96, "r²SCAN_gap_with_the_coupling_eV": 0.88, "valence_top_at": "near k = (0.33, 0.33, 0)", "conduction_bottom_at": "Γ", "valence_spin_splitting_meV": 0, "valence_spin_splitting_coefficient_α_eV_Å": 0, "conduction_spin_splitting_meV": 0, "conduction_spin_splitting_coefficient_α_eV_Å": 0}, "structure": {"cell": {"a": 9.079, "c": 23.893}, "sites": [["Cs", "6c", 0, 0, 0.4105], ["Ce", "3a", 0, 0, 0], ["Mg", "9d", 0.5, 0, 0.5], ["Cl", "18h", 0.1326, 0.8674, 0.1833], ["Cl", "18h", 0.1411, 0.8589, 0.9412]], "relaxed_in": "r²SCAN+rVV10", "starting_structure": "a calculated one from the Alexandria database"}, "ground_state": {"method": "r²SCAN+rVV10", "program": "dft", "energy_above_hull_meV_per_atom": 101, "magnetic_order": "none"}, "notes_on_the_results": {"notes": ["Without the coupling, neither edge is a threefold level that lies clear of the other bands, so no split-off energy is given.", "The remaining notes are on the crystal's structure and ground state.", "At its size, the gap in r²SCAN+rVV10 is typically 20 to 40% too narrow, by our tests, and can be under half the real one."]}, "run_times": {"this_property": ["r²SCAN single point, 2 runs (18 atoms): 11 s (4×4×4 k-mesh) and 15 s (16 k-points) on 4 vCPUs.", "r²SCAN single point with band energies (18 atoms, 50 k-points, bands at 33 k-points): 12 s on 16 vCPUs (Intel Xeon).", "r²SCAN single point with band energies (18 atoms, 50 k-points, bands at 12 k-points): 27 s on 4 vCPUs (Intel Xeon).", "r²SCAN+SOC single point with band energies (18 atoms, 3×3×3 k-mesh, with a search for the band edges over many further k-points): 24 s on 16 vCPUs (Intel Xeon).", "Together these used 13 vCPU-minutes."]}}